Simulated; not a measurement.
{"formula": "InSnSb", "space_group": "P6_3mc", "property": "plasma frequency and Fermi velocity", "method": {"name": "r²SCAN+rVV10", "program": "The DFT code and BoltzTraP2 26.3.1", "known_error": "In our tests on 28 metals, its plasma frequencies missed the measured ones by 13% in the median and were mostly too high, most of all in the magnets Fe and FeSn, at 1.7 and 2.6 times the measured."}, "notes": ["BoltzTraP2 interpolated the bands from 1584 irreducible k-points. The sums over the Fermi surface are at 300 K, without spin–orbit coupling. The plasma frequency is Drude's, unscreened. All electrons are taken to have one mean free path λ, which isn't calculated. Correlations that make electrons heavier are left out."], "values": {"plasma_frequency_eV": 5.08, "rms_fermi_velocity_1e5_m_per_s": 8.89, "resistivity_times_mean_free_path_1e-16_ohm_m2": 17.8, "lowest_plasma_frequency_eV": 4.89, "highest_plasma_frequency_eV": 5.45, "resistivity_times_mean_free_path_along_best_axis_1e-16_ohm_m2": 15.7, "resistivity_times_mean_free_path_along_worst_axis_1e-16_ohm_m2": 19.0}, "structure": {"cell": {"a": 4.259, "c": 11.133}, "sites": [["In", "2b", "1/3", "2/3", 0], ["Sn", "2b", "1/3", "2/3", 0.3216], ["Sb", "2a", 0, 0, 0.1685]], "relaxed_in": "r²SCAN+rVV10", "starting_structure": "a calculated one from the Alexandria database"}, "ground_state": {"method": "r²SCAN+rVV10", "program": "dft", "energy_above_hull_meV_per_atom": 125, "magnetic_order": "none"}, "notes_on_the_results": {"notes": ["The plasma frequency is 4.89 eV in the ab plane and 5.45 along c, with a root mean square of 5.08. On their own k-mesh, these sums have 0.36 states per eV and atom at the Fermi level.", "The resistivity times λ is 19.0 × 10⁻¹⁶ Ω m² in the ab plane and 15.7 along c, with a harmonic mean of 17.8."]}, "run_times": {"this_property": ["r²SCAN+rVV10 single point with band energies, 2 runs (6 atoms, 324 k-points): 18 s (bands at 48 k-points) and 23 s (bands at 120 k-points) on 4 vCPUs (AMD EPYC).", "r²SCAN+rVV10 single point with band energies, 7 runs (6 atoms, 324 k-points): from 11 s (bands at 260 k-points) to 34 s (bands at 1,584 k-points) on 16 vCPUs (AMD EPYC), summing to 2.0 min.", "BoltzTraP2, band interpolation and Boltzmann transport, 5 runs (6 atoms, 5 bands): from 12 s (48 irreducible k-points) to 30 s (1,584 irreducible k-points) on 4 vCPUs (AMD EPYC), summing to 83 s.", "Together these used 41 vCPU-minutes."]}}